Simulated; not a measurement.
{"formula": "LiUSn2S5", "space_group": "Cmc2_1", "property": "Bader charges", "method": {"name": "r²SCAN+rVV10, with Bader's analysis of the density", "program": "our DFT code", "known_error": "In our tests on over 100 crystals, our DFT code's and VASP's mean charges of an element differed by 0.01 e in the median, and by about 0.3 e at most, in perchlorates, where our DFT code's match a calculation with all the electrons."}, "notes": ["Sites are numbered by element in the order of the structure's list, and are given only where an element's atoms differ by 0.05 e or more.", "A Bader charge is not an oxidation state: in a salt it's usually smaller, and in an alloy it also counts how the atoms share the space.", "Our own script averages the atoms' charges, and gives any maximum of the density on a bond between two like atoms of a non-metal or metalloid to those atoms.", "The values leave out spin–orbit coupling.", "The remaining notes are on the crystal's structure and ground state.", "A partly filled 5f shell has several states in r²SCAN, and a calculation can end in one that is up to 0.1 eV per atom above the lowest, with another gap and another ranking of the magnetic orders.", "The ground state's moments on uranium are the spins alone, without the orbital moments that spin–orbit coupling brings. The real moments on uranium, and their order, may be quite different, or they may vanish.", "r²SCAN puts the filled 5f levels of uranium too high and the empty ones too low, so the real gap may be much wider than r²SCAN's.", "The ground state's band edges weren't searched for again with spin–orbit coupling, so its gap with that may be too wide. The ground state's two gaps alone don't show whether spin–orbit coupling has inverted the bands.", "r²SCAN+rVV10 can choose the wrong magnetic order, or give one to a crystal that really has none."], "structure": {"cell": {"a": 3.973, "b": 17.21, "c": 12.738}, "sites": [["Li", "4a", 0, 0.0546, 0], ["U", "4a", 0, 0.2848, 0.4298], ["Sn", "4a", 0, 0.3952, 0.8073], ["Sn", "4a", 0, 0.4057, 0.1795], ["S", "4a", 0, 0.0044, 0.175], ["S", "4a", 0, 0.1322, 0.4459], ["S", "4a", 0, 0.1978, 0.0595], ["S", "4a", 0, 0.2353, 0.7932], ["S", "4a", 0, 0.4334, 0.3916]], "relaxed_in": "r²SCAN+rVV10", "starting_structure": "a calculated one from the Alexandria database"}, "values": {"mean_charges_e": {"Li": 0.88, "U": 2.15, "Sn": 1.08, "S": -1.04}, "charges_of_unlike_sites_e": {"Sn1": 1.12, "Sn2": 1.04, "S1": -1.09, "S2": -0.99, "S3": -1.0, "S4": -0.97, "S5": -1.15}, "mean_basin_volumes_Å3": {"Li": 3.7, "U": 18.4, "Sn": 24.5, "S": 29.3}}, "ground_state": {"method": "r²SCAN+rVV10", "program": "our DFT code", "energy_above_hull_meV_per_atom": 81, "magnetic_order": "antiferromagnetic"}, "run_times": {"this_property": ["Our DFT code, r²SCAN+rVV10 single point with Bader charges (36 atoms, 120 k-points, spin-polarised): 6.4 min on 16 vCPUs (Intel Xeon)."]}}